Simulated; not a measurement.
{"formula": "Ca2Mg5Si8O22(OH)2", "space_group": "C2/m", "property": "band gap under pressure", "method": {"name": "r²SCAN, from cells of slightly less and more volume with the shape and atoms relaxed, at 0 K", "program": "dft", "known_error": "In our tests of r²SCAN on nine mostly stiff crystals without moments, the gap's dE/d ln V was on average 1.0 eV from the measured one and its dE/dP 7 meV per GPa, though a soft crystal's error per GPa can be many times that."}, "notes": ["The remaining notes are on the crystal's structure and ground state.", "The gap in r²SCAN is typically 20 to 30% too narrow, by our tests."], "values": {"gap_slope_with_pressure_meV_per_GPa": 49.2, "gap_slope_with_log_volume_eV": -3.96, "least_direct_gap_slope_with_log_volume_eV": -4.24, "hydrostatic_bulk_modulus_GPa": 80.6}, "measured": ["Measured: bulk modulus 85 GPa (tremolite, single crystal, linear P-V fit, DAC single-crystal XRD).", "Measured: bulk modulus 85 GPa (tremolite, single crystal, static compression XRD)."], "structure": {"cell": {"a": 9.849, "b": 18.033, "c": 5.28, "beta": 104.69}, "sites": [["Ca", "4g", 0, 0.2779, 0], ["Mg", "2c", 0, 0, 0.5], ["Mg", "4g", 0, 0.0878, 0], ["Mg", "4h", 0, 0.1764, 0.5], ["H", "4i", 0.2108, 0, 0.2658], ["Si", "8j", 0.212, 0.3285, 0.6962], ["Si", "8j", 0.2203, 0.4158, 0.2039], ["O", "4i", 0.1101, 0, 0.2154], ["O", "4i", 0.3368, 0, 0.7901], ["O", "8j", 0.1114, 0.0861, 0.7175], ["O", "8j", 0.1184, 0.1715, 0.2239], ["O", "8j", 0.1345, 0.2517, 0.7083], ["O", "8j", 0.154, 0.3653, 0.4004], ["O", "8j", 0.1566, 0.3815, 0.9109]], "relaxed_in": "r²SCAN", "starting_structure": "a measured one from the Crystallography Open Database"}, "ground_state": {"method": "r²SCAN", "program": "dft", "energy_above_hull_meV_per_atom": 0, "band_gap_eV": 5.79, "magnetic_order": "none"}, "notes_on_the_results": {"notes": ["With 2% less and more volume (steps of 0.02 in ln V), and the shape and atoms relaxed, the pressure changes by +1.72 and −1.51 GPa, which is a bulk modulus of 80.6 GPa. Each 1% of volume changes a by 0.51%, b by 0.20% and c by 0.23%, and the angles too.", "The r²SCAN gap changes by +77 meV when squeezed and by −82 meV when stretched, so dE/d ln V is −3.96 eV and dE/dP is 49.2 meV per GPa.", "The least direct gap changes by +84 meV when squeezed and by −85 meV when stretched, so its dE/d ln V is −4.24 eV and its dE/dP is 52.6 meV per GPa."]}, "run_times": {"this_property": ["r²SCAN relaxation in a fixed cell, 7 runs (41 atoms, 105 k-points): from 29 s (2 steps) to 69 s (5 steps) on 16 vCPUs (AMD EPYC), summing to 5.1 min.", "r²SCAN single point with band energies, 3 runs (41 atoms, 24 k-points): from 17 s (bands at 53 k-points) to 22 s (bands at 52 k-points) on 16 vCPUs, summing to 58 s.", "Together these used 97 vCPU-minutes."]}}